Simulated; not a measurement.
{"formula": "Y4Ir7Sn6", "space_group": "Im-3m", "property": "Mössbauer parameters", "of": {"nucleus": "193Ir"}, "method": {"name": "r²SCAN", "program": "dft", "known_error": "These runs use's own PAW data, which differ from the ground state's."}, "notes": ["Spin–orbit coupling is left out, which can move the gradients at and beside Ir and Sn. In our tests it moved some heavy elements' by next to nothing, and Bi's in Bi₂Se₃ by over half."], "structure": {"cell": {"a": 8.73}, "sites": [["Y", "8c", 0.25, 0.25, 0.25], ["Ir", "2a", 0, 0, 0], ["Ir", "12d", 0.25, 0, 0.5], ["Sn", "12e", 0.3153, 0, 0]], "relaxed_in": "r²SCAN", "starting_structure": "a guess, made by putting other elements into a known structure and scaling its cell"}, "values": {"sites": {"Ir1": {"isomer_shift_mm_per_s": -1.06, "quadrupole_splitting_mm_per_s": 0}, "Ir2": {"isomer_shift_mm_per_s": -0.44, "quadrupole_splitting_mm_per_s": 0.72, "Vzz_1e21_V_per_m2": 4.69, "asymmetry": 0, "Vzz_axis": "along ⟨100⟩"}}, "mean_isomer_shift_mm_per_s": -0.53}, "ground_state": {"method": "r²SCAN", "program": "dft", "energy_above_hull_meV_per_atom": 0, "magnetic_order": "none"}, "notes_on_the_results": {"notes": ["The parameters are for atoms at rest. Velocities are for the γ ray of 73 keV. The splitting has the sign of eQVzz, for the ground level's tabulated quadrupole moment Q of +751 mb (Stone, IAEA, INDC(NDS)-0833, 2021). A site's number counts its element's sites in the structure's order.", "By Löwdin's projections in the DFT code, Ir1's d orbitals hold 8.15 electrons; Ir2's d orbitals hold 8.14 electrons, and dxy + dx²−y² − (dxz + dyz)/2 − dz² is +0.13, with z along the axis of Vzz. These counts move charge from anions to cations, so they compare only between sites with like neighbours, and to about 0.03 electron. A positive imbalance makes Vzz more positive, but uneven p orbitals, which aren't counted, often outweigh it.", "The isomer shift is against Ir metal, from the density at the nucleus by a straight line that is fitted to the measured shifts of 7 sites. So few sites make the known error itself unsure, and five of them are complex ions, which we calculated in salts of our own choice."]}, "run_times": {"this_property": ["r²SCAN single point with electric field gradients (17 atoms, 9×9×9 k-mesh): 27 s on 4 vCPUs (Intel Xeon).", "r²SCAN single point with electric field gradients on a coarser k-mesh as a check (17 atoms, 7×7×7 k-mesh): 36 s on 4 vCPUs (Intel Xeon).", "r²SCAN single point (17 atoms, 7×7×7 k-mesh): 41 s on 4 vCPUs (Intel Xeon).", "Together these used 6.9 vCPU-minutes."]}}